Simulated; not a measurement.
{"formula": "WPt14Cu", "space_group": "P4/mmm", "property": "orbital make-up of the electronic states", "method": {"name": "r²SCAN, with Löwdin's projections of the states", "program": "our DFT code", "known_error": "In our tests on 61 crystals, our DFT code and VASP agreed within 0.05 eV on a centre and 1 point on a share nine times in ten, but another choice of orbitals often changes a share by 10 to 60% of itself, and typically moves a centre by 0.1 eV, or by 0.3 for an early metal's d and 0.7 for a metal's p."}, "notes": ["Our DFT code projects the states on free atoms' orbitals, made orthogonal by Löwdin's method, and our own script averages over energy, so counts and shares are approximate.", "A shell's centre is the mean energy of the middle 80% of its filled states, over all its element's atoms, and its marks are the means around their 10% and 90% points. Its count includes its share of the bonds, so a formally empty shell has one too.", "Energies are from the Fermi level, and states are counted down to −12 eV, or −17 for W 5d. A shell may have gaps between its marks, so its centre is a mean and needn't be a level. Weight in a distant band can pull a mark far out, and the centre too.", "Densities of states are of both spins, and are converged to about 5%, except beside narrow peaks and in dips. Those at the Fermi level are averaged over about 0.1 eV, so beside a steep edge they take in its tail.", "The rest of the states lies in shells that aren't named, such as most elements' outer s, or in no orbital, as between the atoms. Most metals' empty p shells aren't projected on, so their neighbours' counts and shares take in part of that weight.", "These states are calculated without spin–orbit coupling, which would split Pt 5d and W 5d."], "structure": {"cell": {"a": 5.542, "c": 7.855}, "sites": [["W", "1a", 0, 0, 0], ["Pt", "1b", 0, 0, 0.5], ["Pt", "1d", 0.5, 0.5, 0.5], ["Pt", "2e", 0, 0.5, 0.5], ["Pt", "2f", 0, 0.5, 0], ["Pt", "8r", 0.249, 0.249, 0.2414], ["Cu", "1c", 0.5, 0.5, 0]], "relaxed_in": "r²SCAN", "starting_structure": "a calculated one from the Alexandria database"}, "values": {"filled_shells": {"W 5d": {"electrons_per_atom": 4.7, "centre_eV": -4.0, "lower_mark_eV": -6.8, "upper_mark_eV": -0.9}, "Pt 5d": {"electrons_per_atom": 8.9, "centre_eV": -3.52, "lower_mark_eV": -6.2, "upper_mark_eV": -0.8}, "Cu 3d": {"electrons_per_atom": 9.7, "centre_eV": -2.2, "lower_mark_eV": -4.0, "upper_mark_eV": -0.9}}, "states_at_the_fermi_level_per_eV_per_atom": 1.09, "mean_states_per_eV_per_atom_in_ranges_from_the_fermi_level": {"−1.5 to 0 eV": 1.2, "−0.3 to 0 eV": 1.26, "0 to 0.3 eV": 0.92, "0 to 1.5 eV": 0.58}, "shares_at_the_fermi_level_percent": {"Pt 5d": 85, "W 5d": 5, "Cu 3d": 2, "the rest": 8}, "states_at_the_fermi_level_per_eV_per_atom_of_its_element": {"W 5d": 0.91, "Pt 5d": 1.06, "Cu 3d": 0.42}}, "ground_state": {"method": "r²SCAN", "program": "our DFT code", "energy_above_hull_meV_per_atom": 25, "magnetic_order": "none"}, "notes_on_the_results": {"notes": ["Within 1.5 eV of the Fermi level the density of states, per eV and atom and averaged over about 0.1 eV, is highest (1.41) at the lower end of that range. Within 1.5 eV of the Fermi level it is lowest (0.30) at +0.70 eV."]}, "run_times": {"this_property": ["Our DFT code, r²SCAN single point with density of states (16 atoms, 245 k-points, 1,296-point k-mesh for the density of states): 57 s on 16 vCPUs (Intel Xeon)."]}}